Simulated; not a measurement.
{"film": "amorphous In–Ga oxide (In:Ga = 2:1)", "defect": "one added H", "method": "Plane-wave PAW DFT in VASP 6.6.1, with the potentials In_d, Ga_d_GW, Zn, O and H, at 450 eV, in a periodic amorphous cell of about 72 metal atoms, made self-consistent at the one k-point (¼, ¼, ¼). Each run begins with a rough one in PBEsol, which in a charged cell gives a BRMIX warning, as it starts from neutral atoms. Every run is a single point at a structure that r²SCAN relaxed in our DFT code, in a cell that a learned potential had quenched. A defect's structure is a minimum from a search about one site. It needn't be the lowest there, nor its charge the stable one. The cell has one defect for about 100 O, and a uniform background cancels any charge. Its O are matched to the perfect film's by the least movement, which also names any vacant site, and a distance from the defect is from the nearest of that site and its H. r²SCAN and LAK are meta-GGAs, and HSE06 is a screened hybrid. A shift is a core electron's binding energy, as XPS sees it, less its element's mean in the perfect cell. An initial-state shift has no hole, and is that of the depth of r²SCAN's 1s level, for the metals too. A shift with the hole comes from the cost in total energy of taking an electron from one atom's O 1s, In 3d, Ga 2p or Zn 2p shell and out of the cell, while the valence electrons relax, without spin, and the atoms and the other core electrons are held. That cost less the 1s level's depth is set against its mean over eight O, or two atoms of that metal, drawn at random from the perfect cell, and the difference is added to the initial-state shift. A defect's cell is aligned with the perfect one on the levels of the half of the atoms that lie furthest from the defect. The atoms described are any hydroxyl's O, the nearest metal to any H on metal and, where electrons are trapped, the nearby metal or pair of metals whose spheres gain most s electrons in r²SCAN. Beside an H, those must also match the metals that hold the electrons in our DFT code. If that leaves no O or no metal, the most changed one is added, which is that within 4 Å whose 1s level the defect moves most, up or down. In, Ga and Zn count as bonded to O within 2.65, 2.35 and 2.5 Å, and to H within 2.45, 2.2 and 2.25, and H to O within 1.3.", "film's_making": "The film is modelled by 8 cubic, periodic and stoichiometric cells of 180 atoms, with no surface and no hydrogen of their own. A learned potential cooled each from a melt, at 10 K/ps from 1,900 to 700 K, at no pressure. r²SCAN relaxed the cells to zero pressure, though a cube keeps a shear stress of about 1 GPa, and aged them: it put a vacancy (neutral, and +2) or a proton at each O, or a hydride beside each metal atom, relaxed, undid that and relaxed again, and kept any form that was over 0.04 eV lower with no O–O or metal–metal bond. A wider search can still find lower ones. A sputtered or ALD film isn't made so, and its structure may differ.", "known_errors": "An initial-state shift can have the wrong sign beside a defect: in our first 450 or so defects, r²SCAN's hole added 0.4 to 1.0 eV at a hydroxyl, and took 0.3 to 1.0 eV from a metal with trapped electrons, 0.2 ± 0.1 from a hydride's metal and 0.1 ± 0.2 from an O beside a vacancy. Beside a charged defect that was alone, with no free carriers, the shifts would be roughly 0.2 eV higher for each positive charge and lower for each negative one, which can be 100% of them, and that isn't added. The few drawn atoms leave the zero of the shifts with a hole unsure by about 0.04 eV, or 8% of a shift of 0.5 eV. In five defects' cells, a cutoff of 600 eV or four k-points moved r²SCAN's shifts by at most 0.01 eV, or 2% of their mean size. Between gases, such shifts were within about 5% of those of PySCF with all electrons, though each metal had only two or three gases. No larger cell was tried, and no second code has repeated a film.", "lab_check": "Against hydroxyls' measured O 1s shifts in eight crystalline hydroxides and oxyhydroxides, r²SCAN's were 14% (0.16 eV) off on average, mostly too small, which passes our bar of 25%. LAK's and HSE06's were 12% off. In amorphous InGaZnO₄, ZnGa₂O₄ and ZnAl₂O₄, seven separations of O 1s from a metal's line, less the same in that metal's own oxide, were 92% (0.23 eV) off in r²SCAN, which misses that bar, though the sources themselves scatter by 0.1 to 0.3 eV. The shifts of metal–metal bonds in GaSe and InSe had the right sign and were 33% too small, but are too few for a test. No shift at a vacancy or a hydride was checked.", "series": "XPS shifts: added H atoms in amorphous In–Ga oxide (In:Ga = 2:1)", "cell": {"name": "cell 3, site 124", "atoms_with_no_defect": "In48 Ga24 O108", "side_Å": 13.19, "film's_density_g/cm³": 6.44}, "charge": "−1", "hydrogen_is": "H on metal", "atoms_within_4_Å_of_the_defect_or_described_below,_by_their_numbers_in_this_cell,_xyz_in_Å": "H 180: 0.00 0.00 0.00; In 34: -0.91 -1.05 1.33; In 29: 1.43 1.22 -0.47; Ga 54: -1.56 0.50 -1.65; O 88: 0.21 0.79 -2.28; O 137: -1.04 0.96 2.15; O 152: -2.45 -0.68 -0.52; O 124: 2.62 -0.41 -0.05; O 106: 0.91 -1.92 1.98; O 119: 0.74 2.83 0.57; O 103: -1.80 2.23 -1.02; O 115: -0.93 -2.90 0.20; In 14: -1.34 2.73 1.02; Ga 67: -1.95 -2.42 -1.21; In 3: 1.01 -1.16 -2.97; Ga 49: 2.70 -1.13 1.71; O 132: -1.04 -1.86 -2.70; O 173: 1.55 -2.72 -1.62; O 165: 2.38 0.45 2.80; In 47: 0.53 1.04 3.52; In 11: 1.07 -3.53 0.39; O 172: -2.85 -1.10 2.19", "about_this_form": ["This form came from a search for H on metal, which usually isn't the lowest at this charge: in r²SCAN a hydroxyl beside a metal–metal bond is often lower."], "atoms": [{"line": "O 1s of atom 137", "is": "the most changed O within 4 Å", "neighbours_(and_how_many_O_each_metal_has)": "In at 2.08 Å (5 O), In at 2.12 Å (5 O), In at 2.18 Å (5 O), In at 2.61 Å (6 O)", "from_the_defect_Å": 2.58, "in_the_perfect_film": "In at 2.16 Å (5 O), In at 2.23 Å (5 O), In at 2.25 Å (5 O), In at 2.30 Å (5 O)", "moved_from_there_Å": 1.11, "initial-state_shift_in_r²SCAN_eV": -0.24, "of_which_the_change_from_the_perfect_film_eV": -0.7, "shift_with_the_hole_eV": {"r²SCAN": -0.32, "LAK": -0.31, "HSE06": -0.31}}, {"line": "In 3d of atom 34", "is": "the nearest metal to an H on metal", "neighbours": "O at 2.12, 2.12, 2.17, 2.18 and 2.44 Å; H at 1.93 Å; nearest metal Ga at 3.06 Å", "from_the_defect_Å": 1.93, "in_the_perfect_film": "O at 2.06, 2.08, 2.11, 2.16 and 2.47 Å; nearest metal Ga at 3.19 Å", "moved_from_there_Å": 0.31, "initial-state_shift_in_r²SCAN_eV": 0.12, "of_which_the_change_from_the_perfect_film_eV": -0.21, "shift_with_the_hole_eV": {"r²SCAN": -0.04, "LAK": -0.04, "HSE06": -0.03}}], "other_atoms_within_4_Å": {"columns": "the atom (and its neighbours), its distance from the defect in Å, its initial-state shift in r²SCAN, and the change in that from the perfect film, in eV", "rows": ["In 29 (4 O and 1 H, was 5 O) 1.94 0.40 0.29", "Ga 54 (4 O) 2.32 0.41 0.13", "O 88 (In3Ga, was In2Ga) 2.42 0.67 0.23", "O 152 (InGa3, was Ga3) 2.60 0.51 -0.06", "O 124 (In2Ga) 2.65 -0.46 0.01", "O 106 (In3Ga) 2.90 -0.10 -0.06", "O 119 (In2Ga) 2.98 0.18 0.12", "O 103 (InGa2) 3.04 0.21 -0.13", "O 115 (In2Ga) 3.05 -0.22 -0.14", "In 14 (5 O) 3.21 0.08 -0.32", "Ga 67 (4 O) 3.33 -0.23 -0.14", "In 3 (6 O) 3.34 -0.16 0.07", "Ga 49 (6 O) 3.39 -0.53 0.17", "O 132 (In2Ga) 3.44 0.09 0.08", "O 173 (In3) 3.52 -0.63 0.00", "O 165 (In2Ga) 3.71 -0.56 0.13", "In 47 (5 O) 3.71 -0.53 -0.22", "In 11 (6 O) 3.71 -0.31 -0.03", "O 172 (In2Ga) 3.76 0.03 -0.22"]}, "initial-state_shifts_in_r²SCAN_of_the_cell's_108_O": {"mean_change_from_the_perfect_film_of_the_12_within_4_Å_eV": -0.06, "greatest_eV": {"here": 1.2, "at_the_same_sites_in_the_perfect_film": 1.18}, "number_over_+0.8_eV": {"here": 2, "at_the_same_sites_in_the_perfect_film": 4}}, "rough_addition_to_the_shifts_beside_the_defect_if_it_were_alone,_with_no_background_or_free_carriers,_as_a_point_charge_in_the_film's_calculated_static_permittivity_eV": -0.17, "mean_seconds_for_one_hole_on_16_vCPUs,_with_the_last_two_starting_from_r²SCAN's_orbitals": {"the start in PBEsol": 328, "r²SCAN": 465, "LAK": 694, "HSE06": 2822}, "run_times": ["r²SCAN ground state, with core levels and field gradients, in VASP, 2 runs (180 to 181 atoms): 428 to 1,109 s each on 16 vCPUs (AMD EPYC).", "single points with a core hole in r²SCAN, then LAK, then HSE06, in VASP, 2 runs (181 atoms): 3,950 to 4,670 s each on 16 vCPUs (AMD EPYC).", "LAK ground state, with core levels and field gradients, in VASP (181 atoms): 1,038 s on 16 vCPUs (AMD EPYC).", "HSE06 ground state, with core levels and field gradients, in VASP (181 atoms): 3,074 s on 16 vCPUs (AMD EPYC)."]}